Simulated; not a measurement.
{"material": "amorphous Si oxynitride with 66% N", "nominal_atomic_percent": {"N": 39.64, "O": 20.42, "Si": 39.94}, "how_its_cells_were_made": "The learned potential PET-MAD-S 1.6 cooled 6 melts of about 99 atoms (starting temperature 3800 to 4400 K) at 83 to 98 K/ps, with its pressure corrected to DFT's, to 45% of their starting temperature, and then to 300 K in a few ps. VASP, in r²SCAN+rVV10 without spin, then relaxed each glass's atoms and volume at 0 K. Springs kept the hot anions from pairing. So fast a quench leaves more disorder than a real glass has, and the composition may really crystallise or unmix.", "cell": "Number 2 of 6. One cell's values scatter about the glass's.", "atoms_in_the_cell": {"N": 40, "O": 20, "Si": 40}, "structure": {"method": "A learned potential's quench, last relaxed in r²SCAN+rVV10 by our DFT code.", "cubic_cell_side_angstrom": 10.445, "positions_angstrom": {"N": [[1.5, 1.91, 1.82], [10.17, 1.27, 7.91], [6.56, 5.49, 2.66], [4.03, 5.12, 3.42], [3.84, 8.6, 10.03], [2.53, 9.68, 1.38], [7.68, 8.13, 2.31], [10.2, 5.84, 8.78], [10.27, 3.29, 5.71], [6.15, 7.86, 8.51], [2.7, 2.97, 4.55], [2.25, 5.55, 9.06], [1.78, 1.2, 6.42], [9.29, 1.34, 4.7], [7.22, 1.76, 9.84], [5.78, 0.84, 4.95], [5.44, 1.2, 7.73], [0.05, 9.45, 5.48], [1.87, 4.16, 7.06], [5.66, 6.56, 0.38], [3.44, 6.86, 1.83], [7.86, 5.13, 7.08], [6.11, 8.98, 6.38], [6.03, 6.37, 6.09], [0.56, 9.23, 8.23], [9.67, 2.61, 0.26], [0.86, 4.82, 0.98], [5.33, 3.6, 5.99], [7.64, 1.93, 6.88], [5.43, 3.01, 3.44], [1.58, 0.4, 3.72], [8.63, 7.85, 6.96], [9.95, 9.8, 2.58], [7.09, 2.89, 1.52], [1.06, 7.05, 6.61], [1.17, 7.59, 0.2], [4.64, 1.06, 10.44], [1.38, 2.9, 9.55], [6.36, 0.52, 2.2], [7.68, 4.64, 9.9]], "O": [[9.31, 6.17, 2.27], [10.28, 3.73, 3.03], [1.25, 5.97, 3.42], [3.0, 7.34, 4.57], [3.73, 7.32, 7.12], [5.5, 4.97, 8.45], [7.8, 10.1, 8.37], [3.82, 3.05, 8.63], [3.88, 1.13, 2.88], [9.21, 8.53, 0.05], [4.96, 4.35, 0.69], [8.31, 6.57, 4.56], [2.75, 0.5, 8.92], [9.33, 3.48, 8.24], [2.6, 9.32, 6.05], [7.99, 3.67, 4.04], [6.13, 9.15, 0.57], [0.49, 10.38, 0.23], [5.58, 8.94, 3.6], [7.93, 9.55, 4.56]], "Si": [[5.97, 5.11, 10.02], [1.15, 5.68, 7.65], [2.45, 1.78, 3.28], [8.05, 3.1, 0.17], [2.75, 8.03, 0.82], [8.73, 4.95, 8.54], [4.21, 1.53, 8.83], [1.56, 10.33, 5.29], [4.31, 3.8, 4.44], [5.31, 7.6, 7.0], [1.07, 0.14, 1.91], [6.81, 3.81, 2.91], [6.34, 9.67, 4.89], [9.06, 8.73, 1.64], [2.57, 7.71, 6.06], [2.85, 6.31, 3.34], [0.96, 5.94, 10.11], [5.39, 1.34, 3.38], [1.54, 2.93, 5.9], [4.9, 5.7, 1.8], [7.31, 8.77, 7.63], [0.82, 3.07, 0.76], [1.23, 0.41, 7.9], [7.8, 6.53, 6.09], [5.45, 8.0, 10.04], [9.33, 1.96, 6.47], [0.18, 5.22, 2.48], [6.22, 1.5, 0.77], [6.35, 9.25, 2.17], [10.24, 2.47, 9.09], [3.49, 10.22, 0.07], [7.09, 1.12, 8.3], [9.46, 3.0, 4.23], [2.45, 3.89, 8.66], [10.31, 8.36, 6.83], [6.11, 4.86, 6.93], [9.41, 10.15, 4.3], [0.29, 8.94, 9.92], [5.99, 1.97, 6.24], [7.85, 6.54, 2.99]]}}, "density": {"method": "The volume that VASP's r²SCAN+rVV10 gave after the learned potential's quench.", "known_error": "It was 4% from the measured density (root mean square) in 45 oxide glasses and dense films.", "g_per_cm3": 2.92}, "thermal_conductivity": {"method": "Calculated by the harmonic theory of Allen and Feldman, in r²SCAN+rVV10 without spin, by our plane-wave PAW DFT code. That relaxed the cell's atoms again at its volume, to 0.003 eV/Å, and found its force constants by perturbation theory, at 500 eV and Γ. They were interpolated to 4×4×4 wavevectors, with the long-ranged forces of the Born charges. A mode's diffusivity sums its couplings to the others by the heat flux, and we gave that sum's delta function a Gaussian's standard deviation of 1.8 meV, which is four spacings of the lower half of the modes. The modes have Bose–Einstein statistics, and the structure is frozen at every temperature. Anharmonicity, the long free paths of sound waves, any electrons' heat and a film's interfaces are left out.", "known_error": "It usually reads low, and it failed its check on films. For about 55 bulk oxide glasses at room temperature, it gave a median 0.8 of the measured value, and 0.65 to 1.1 for eight in ten. About a quarter of those were measured as diffusivities, which we multiplied by our own heat capacities. For 19 oxide and nitride films the median was 0.8 too, but that range was 0.5 to 1.6, and it predicted the changes between one laboratory's films no better than assuming none. In–Zn and In–Ga–Zn oxides read 0.45 to 0.75, and no oxide of Hf or Zr could be checked. Other temperatures are nearly unchecked, and the cold values can be much lower still, as Si₃N₄'s was at 100 K.", "cautions": ["Some of these results are doubtful; see the notes after them."], "at_300_k_w_per_m_k": 1.29, "along_x_y_and_z_at_300_k_w_per_m_k": [1.17, 1.25, 1.44], "by_temperature_w_per_m_k": {"100 K": 0.483, "150 K": 0.77, "200 K": 0.992, "250 K": 1.16, "300 K": 1.29, "400 K": 1.46, "500 K": 1.57, "600 K": 1.64}, "notes_on_the_results": {"cautions": ["In this cell, halving or doubling the Gaussian changes the value at 100 K by 14%."]}}, "dielectric_response": {"method": "Perturbation theory in r²SCAN+rVV10 by our DFT code, on a shifted 2×2×2 mesh, with the ions' part from the harmonic modes at Γ. One soft mode can dominate that part in a cell.", "known_error": "These weren't themselves checked against measurements. In 356 oxide cells both constants were a median 2% above those of a method in VASP, whose static constant erred by about 25% against measured oxides. That one was 1.6 to 1.8 times too high for five of nine films with much La or Zr, and only 0.4 to 0.6 of the four highest measured constants, those of Nb₂O₅, SrTa₂O₆, LaLuO₃ and a bismuth borate.", "electronic_dielectric_constant": 3.52, "static_dielectric_constant": 7.28, "mean_born_charges_e": {"N": -2.28, "O": -1.95, "Si": 3.26}}, "run_times": ["r²SCAN+rVV10 relaxation, perturbation theory with a field and Allen–Feldman sums in our DFT code (100 atoms): 335 s on 16 vCPUs (AMD EPYC)."]}